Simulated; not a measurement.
{"formula": "Cu2GeO4", "space_group": "I4_1/amd", "property": "infrared spectrum", "method": {"name": "PBEsol+U (U = 7 eV on Cu), from the harmonic vibrations at Γ and the Born charges", "program": "dft", "known_error": "In our tests of r²SCAN on 200 measured infrared and Raman lines of 41 crystals, half of the frequencies were within 1.6% and nine in ten within 7%, soft ones worst, but no intensity was compared with a measurement; none of those tests was in PBEsol+U."}, "notes": ["By symmetry, the optical modes are 2A1g + 3B1g + B2g + 4Eg, seen in Raman spectra alone; 4A2u + 6Eu, seen in infrared spectra alone; and 2A1u + A2g + 2B1u + 4B2u, seen in neither.", "The magnetic order has less symmetry than the atoms, and the modes are averaged over its domains, so any splitting that it causes is left out.", "The lines are at their harmonic, transverse frequencies. Stability away from Γ wasn't calculated. Only some are described one by one, mostly the strongest. Intensities are areas, averaged over directions and for a mole of the formula as it's written. A relative one has the largest as 100, and is null where symmetry forbids the line. Brackets give the direction of the field that is absorbed. Only the main shares of the kinetic energy are given. A line with no motion named may still stretch bonds.", "The remaining notes are on the crystal's structure and ground state.", "r²SCAN can choose the wrong magnetic order, or give one to a crystal that really has none."], "caution": "The crystal's structure or ground state is in some doubt; see the notes after the results.", "values": {"infrared_active_lines": 10, "strongest_line_cm-1": 659, "its_intensity_km_per_mol": 1807, "total_intensity_km_per_mol": 4151, "highest_polar_longitudinal_frequency_cm-1": 753, "lines": [{"frequency_cm-1": 107, "symmetry": "Eu (⊥ c)", "relative_intensity": 0, "raman_active": false, "kinetic_energy": "Cu 97%"}, {"frequency_cm-1": 147, "symmetry": "A2u (∥ c)", "relative_intensity": 6, "raman_active": false, "kinetic_energy": "Cu 55%, Ge 27%, O 18%"}, {"frequency_cm-1": 226, "symmetry": "A2u (∥ c)", "relative_intensity": 14, "raman_active": false, "kinetic_energy": "O 47%, Cu 45%"}, {"frequency_cm-1": 248, "symmetry": "Eu (⊥ c)", "relative_intensity": 4, "raman_active": false, "kinetic_energy": "O 73%, Ge 21%"}, {"frequency_cm-1": 358, "symmetry": "Eu (⊥ c)", "relative_intensity": 6, "raman_active": false, "kinetic_energy": "Cu 50%, Ge 26%, O 24%"}, {"frequency_cm-1": 385, "symmetry": "A2u (∥ c)", "relative_intensity": 8, "raman_active": false, "kinetic_energy": "Cu 50%, Ge 27%, O 23%"}, {"frequency_cm-1": 487, "symmetry": "Eu (⊥ c)", "relative_intensity": 62, "raman_active": false, "kinetic_energy": "O 73%, Cu 23%"}, {"frequency_cm-1": 659, "symmetry": "Eu (⊥ c)", "relative_intensity": 100, "raman_active": false, "kinetic_energy": "O 86%", "motion": "stretches Ge–O"}, {"frequency_cm-1": 684, "symmetry": "A2u (∥ c)", "relative_intensity": 28, "raman_active": false, "kinetic_energy": "O 87%", "motion": "stretches Ge–O"}, {"frequency_cm-1": 757, "symmetry": "A1g", "relative_intensity": null, "raman_active": true, "kinetic_energy": "O 100%", "motion": "stretches Ge–O"}], "all_absorbing_lines_cm-1": [107, 133, 147, 226, 248, 358, 385, 487, 659, 684], "their_relative_intensities": [0, 1, 6, 14, 4, 6, 8, 62, 100, 28]}, "structure": {"origin_choice": 2, "cell": {"a": 5.556, "c": 9.809}, "sites": [["Cu", "8c", 0, 0, 0], ["Ge", "4b", 0, 0.25, 0.375], ["O", "16h", 0, 0.0094, 0.73]], "relaxed_in": "r²SCAN", "starting_structure": "a calculated one from the Materials Project"}, "ground_state": {"method": "r²SCAN", "program": "dft", "energy_above_hull_meV_per_atom": 42, "magnetic_order": "antiferromagnetic"}, "notes_on_the_results": {"notes": ["Perturbation theory here doesn't take r²SCAN with spin, so the crystal was relaxed again in PBEsol+U, with a U of 7 eV on Cu. These results are for that crystal, and the structure that is given is the one from which it began. The new cell is 2.3% smaller, and its gap on the k-mesh is 2.02 eV.", "The Born charges, as means over directions and each element's atoms, are 2.02 for Cu, 3.84 for Ge and −1.97 for O.", "The remaining notes are on the crystal's structure and ground state.", "Without a U, the gap in r²SCAN of a compound with moments on an open d shell can be several times too narrow."]}, "run_times": {"this_property": ["PBEsol+U single point, 2 runs (28 atoms, 32 k-points, spin-polarised): 14 to 17 s each on 4 vCPUs (AMD EPYC).", "PBEsol+U single point (28 atoms, 128 k-points, spin-polarised): 68 s on 16 vCPUs (AMD EPYC).", "PBEsol+U search for the lowest filling of the orbitals (28 atoms, 8 k-points, spin-polarised, light settings): 16 s on 4 vCPUs (AMD EPYC).", "PBEsol+U relaxation (28 atoms, 32 k-points, spin-polarised, 10 steps): 79 s on 16 vCPUs (AMD EPYC).", "PBEsol+U single point with band energies, 3 runs (28 atoms, 128 k-points, spin-polarised): from 1.9 min (bands at 47 k-points) to 2.4 min (bands at 54 k-points) on 16 vCPUs, summing to 6.3 min.", "PBEsol+U DFPT Γ-point phonons, permittivity and Born charges with their ground state (28 atoms, 60 k-points, 160-point k-mesh for the field's response in a reduced basis, spin-polarised): 97 min on 16 vCPUs (AMD EPYC).", "Together these used 28 vCPU-hours."]}}